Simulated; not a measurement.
{"formula": "La3AuO", "space_group": "Pnma", "property": "plasma frequency and Fermi velocity", "method": {"name": "r²SCAN+rVV10", "program": "The DFT code and BoltzTraP2 26.3.1", "known_error": "In our tests on 28 metals, its plasma frequencies missed the measured ones by 13% in the median and were mostly too high, most of all in the magnets Fe and FeSn, at 1.7 and 2.6 times the measured."}, "notes": ["BoltzTraP2 interpolated the bands from 525 irreducible k-points. The sums over the Fermi surface are at 300 K, without spin–orbit coupling. The plasma frequency is Drude's, unscreened. All electrons are taken to have one mean free path λ, which isn't calculated. Correlations that make electrons heavier are left out."], "values": {"plasma_frequency_eV": 2.05, "rms_fermi_velocity_1e5_m_per_s": 2.64, "resistivity_times_mean_free_path_1e-16_ohm_m2": 32.8, "lowest_plasma_frequency_eV": 1.86, "highest_plasma_frequency_eV": 2.17, "resistivity_times_mean_free_path_along_best_axis_1e-16_ohm_m2": 29.8, "resistivity_times_mean_free_path_along_worst_axis_1e-16_ohm_m2": 39.8}, "structure": {"cell": {"a": 7.322, "b": 10.152, "c": 6.755}, "sites": [["La", "4c", 0.0175, 0.25, 0.1124], ["La", "8d", 0.2025, 0.0496, 0.6943], ["Au", "4c", 0.4182, 0.25, 0.9459], ["O", "4a", 0, 0, 0]], "relaxed_in": "r²SCAN+rVV10", "starting_structure": "a calculated one from the Alexandria database"}, "ground_state": {"method": "r²SCAN+rVV10", "program": "dft", "energy_above_hull_meV_per_atom": 16, "magnetic_order": "none"}, "notes_on_the_results": {"notes": ["The plasma frequency is 2.17 eV along c, 2.11 along a and 1.86 along b, with a root mean square of 2.05. On their own k-mesh, these sums have 0.58 states per eV and atom at the Fermi level.", "The resistivity times λ is 29.8 × 10⁻¹⁶ Ω m² along a, 30.5 along c and 39.8 along b, with a harmonic mean of 32.8."]}, "run_times": {"this_property": ["r²SCAN+rVV10 single point with band energies, 7 runs (20 atoms, 96 k-points): from 26 s (bands at 36 k-points) to 87 s (bands at 525 k-points) on 16 vCPUs (AMD EPYC), summing to 6.9 min.", "BoltzTraP2, band interpolation and Boltzmann transport, 4 runs (20 atoms): from 2 s (12 bands, 36 irreducible k-points) to 3 s (12 bands, 525 irreducible k-points) on 4 vCPUs, summing to 10 s.", "Together these used 1.8 vCPU-hours."]}}